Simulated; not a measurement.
{"formula": "V4Si2N", "space_group": "Pbam", "property": "electric field gradients and quadrupole couplings", "method": {"name": "r²SCAN", "program": "dft", "known_error": "In our tests on 74 crystals, none a known magnet or with a U, 83 quadrupole couplings lay typically 10% from the measured ones, but small ones can be far off, and in four salts with nearly degenerate d orbitals Fe's Mössbauer splittings were mostly 1.6 to 3 times too large."}, "notes": ["The gradients are for atoms at rest. Vzz is the tensor's principal value of largest size. A coupling is the size of eQVzz/h, for the isotope's tabulated quadrupole moment Q (Stone, IAEA, INDC(NDS)-0833, 2021). A site's number counts its element's sites in the structure's order.", "The gradients are those of the magnetic state, whose order, uneven filling of the orbitals or slight distortion can give a site a gradient or an asymmetry that the structure's symmetry forbids. Where it makes a site's atoms differ, the largest is given. An NQR line leaves out the hyperfine field of that order, which would split it."], "caution": "Some of these results are doubtful; see the notes after them.", "values": {"sites": {"V1": {"Vzz_1e21_V_per_m2": -3.77, "asymmetry": 0.21, "Vzz_axis": "at 48° to its shortest bond (to N)", "isotope": "51V", "quadrupole_coupling_size_MHz": 4.74, "highest_NQR_line_MHz": 1.01}, "V2": {"Vzz_1e21_V_per_m2": 2.9, "asymmetry": 0.93, "Vzz_axis": "at 81° to its shortest bond (to N)", "isotope": "51V", "quadrupole_coupling_size_MHz": 3.64, "highest_NQR_line_MHz": 0.708}, "Si": {"Vzz_1e21_V_per_m2": -4.33, "asymmetry": 0.58}, "N": {"Vzz_1e21_V_per_m2": -0.3, "asymmetry": 0.45, "isotope": "14N", "quadrupole_coupling_size_MHz": 0.146, "highest_NQR_line_MHz": 0.126}}}, "structure": {"cell": {"a": 6.455, "b": 8.923, "c": 2.914}, "sites": [["V", "4g", 0.1808, 0.0775, 0], ["V", "4h", 0.1417, 0.8027, 0.5], ["Si", "4g", 0.0614, 0.3665, 0], ["N", "2b", 0, 0, 0.5]], "relaxed_in": "r²SCAN", "starting_structure": "a calculated one from the Alexandria database"}, "ground_state": {"method": "r²SCAN", "program": "dft", "energy_above_hull_meV_per_atom": 74, "magnetic_order": "ferromagnetic", "kind_of_order_is_decided_in_this_method": false}, "notes_on_the_results": {"notes": ["By Löwdin's projections, V1's d orbitals hold 3.96 electrons, and dxy + dx²−y² − (dxz + dyz)/2 − dz² is −0.07, with z along the axis of Vzz; V2's d orbitals hold 4.07 electrons, and dxy + dx²−y² − (dxz + dyz)/2 − dz² is −0.04, with z along the axis of Vzz. These counts move charge from anions to cations, so they compare only between sites with like neighbours, and to about 0.03 electron. A positive imbalance makes Vzz more positive, but uneven p orbitals, which aren't counted, often outweigh it.", "At Si and N, a coarser mesh of k-points may change the gradient by up to a quarter, or by 0.04 × 10²¹ V/m² where it is small.", "Where the asymmetry is near 1, Vzz's sign and axis say little.", "The remaining notes are on the crystal's structure and ground state.", "The magnetic order is undecided, since the lowest states are too close to rank with confidence. DFT often gives a metal weak moments that the real one lacks, so this one's may not be real."]}, "run_times": {"this_property": ["r²SCAN single point with electric field gradients, 2 runs (14 atoms, spin-polarised): 43 s (520 k-points) and 75 s (1,050 k-points) on 16 vCPUs (AMD EPYC).", "r²SCAN single point (14 atoms, 520 k-points, spin-polarised): 53 s on 16 vCPUs (AMD EPYC).", "Together these used 46 vCPU-minutes."]}}